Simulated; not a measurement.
{"formula": "MnSb2S4", "space_group": "C2/m", "property": "orbital make-up of the electronic states", "method": {"name": "r²SCAN+rVV10, with Löwdin's projections of the states", "program": "our DFT code", "known_error": "In our tests on 61 crystals, our DFT code and VASP agreed within 0.05 eV on a centre and 1 point on a share nine times in ten, but another choice of orbitals often changes a share by 10 to 60% of itself, and typically moves a centre by 0.1 eV, or by 0.3 for an early metal's d and 0.7 for a metal's p."}, "notes": ["Our DFT code projects the states on free atoms' orbitals, made orthogonal by Löwdin's method, and our own script averages over energy, so counts and shares are approximate.", "A shell's centre is the mean energy of the middle 80% of its filled states, over all its element's atoms, and its marks are the means around their 10% and 90% points. Its count includes its share of the bonds, so a formally empty shell has one too.", "Energies are from the valence-band top, and states are counted down to −12 eV, or −17 for Sb 5s, Sb 5p and S 3p. A shell may have gaps between its marks, so its centre is a mean and needn't be a level. Weight in a distant band can pull a mark far out, and the centre too.", "The shares of the highest filled and the lowest empty state are means over any states that are degenerate with them. Those within 0.3 eV can differ, since a flatter band nearby can outweigh that state.", "The rest of the states lies in shells that aren't named, such as most elements' outer s, or in no orbital, as between the atoms. Most metals' empty p shells aren't projected on, so their neighbours' counts and shares take in part of that weight.", "These states are calculated without spin–orbit coupling, which would split Sb 5p.", "The remaining notes are on the crystal's structure and ground state.", "A non-collinear magnetic order, of which none was calculated, may be lower.", "Without a U, the gap in r²SCAN+rVV10 of a compound with moments on an open d shell can be several times too narrow.", "r²SCAN+rVV10 can choose the wrong magnetic order, or give one to a crystal that really has none."], "values": {"filled_shells": {"Mn 3d": {"electrons_per_atom": 5.3, "centre_eV": -2.98, "lower_mark_eV": -4.5, "upper_mark_eV": -1.0}, "Sb 5s": {"electrons_per_atom": 1.9, "centre_eV": -8.74, "lower_mark_eV": -14.3, "upper_mark_eV": -1.8}, "Sb 5p": {"electrons_per_atom": 2.4, "centre_eV": null, "lower_mark_eV": null, "upper_mark_eV": -2.0}, "S 3p": {"electrons_per_atom": 4.7, "centre_eV": -3.42, "lower_mark_eV": -6.3, "upper_mark_eV": -1.2}}, "shares_within_0.3_eV_of_the_valence_band_top_percent": {"S 3p": 60, "Mn 3d": 27, "Sb 5s": 6, "Sb 5p": 3, "the rest": 3}, "shares_within_0.3_eV_of_the_conduction_band_bottom_percent": {"Sb 5p": 61, "S 3p": 16, "Mn 3d": 4, "Sb 5s": 2, "the rest": 18}, "shares_of_the_highest_filled_state_percent": {"S 3p": 64, "Mn 3d": 24, "Sb 5s": 7, "Sb 5p": 3, "the rest": 2}, "shares_of_the_lowest_empty_state_percent": {"Sb 5p": 60, "S 3p": 13, "Mn 3d": 4, "Sb 5s": 3, "the rest": 20}}, "structure": {"cell": {"a": 12.557, "b": 3.802, "c": 15.074, "beta": 113.93}, "sites": [["Mn", "2a", 0, 0, 0], ["Mn", "2c", 0, 0, 0.5], ["Sb", "4i", 0.2313, 0, 0.3736], ["Sb", "4i", 0.3547, 0, 0.1305], ["S", "4i", 0.0069, 0, 0.1674], ["S", "4i", 0.1608, 0, 0.6724], ["S", "4i", 0.3442, 0, 0.9624], ["S", "4i", 0.3876, 0, 0.5411]], "relaxed_in": "r²SCAN+rVV10", "starting_structure": "a calculated one from the Materials Project"}, "ground_state": {"method": "r²SCAN+rVV10", "program": "our DFT code", "energy_above_hull_meV_per_atom": 2, "magnetic_order": "antiferromagnetic"}, "notes_on_the_results": {"notes": ["Part of Sb 5p lies far down, among the s bands, which pull its lower mark down to −13.1 eV, and can pull its centre too, which comes out at −5.12 eV, so neither is given as a value."]}, "run_times": {"this_property": ["Our DFT code, r²SCAN+rVV10 single point with density of states (28 atoms, 48 k-points, 288-point k-mesh for the density of states, spin-polarised): 4.2 min on 16 vCPUs (Intel Xeon)."]}}